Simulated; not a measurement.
{"formula": "SrLa2TiN4", "space_group": "Cmcm", "property": "effective masses", "method": {"name": "r²SCAN without spin–orbit coupling or phonons, as the bare bands' conductivity masses, averaged over each edge's carriers at 300 K", "program": "The DFT code and BoltzTraP2 26.3.1", "known_error": "In our tests against HSE06 with spin–orbit coupling, r²SCAN's mean masses were 8% off for the electrons of 12 semiconductors and 13% off for the holes of nine, which were mostly too light."}, "notes": ["A carrier's mass is the harmonic mean over directions.", "The distance to the next band is the least at one k-point, among the states within 0.1 eV of the edge.", "Coordinates of k are in the reciprocal axes of the conventional cell.", "The remaining notes are on the crystal's structure and ground state.", "The gap in r²SCAN is typically 20 to 30% too narrow, by our tests."], "structure": {"cell": {"a": 3.636, "b": 12.44, "c": 12.525}, "sites": [["Sr", "4c", 0, 0.1075, 0.25], ["La", "8f", 0, 0.3706, 0.0387], ["Ti", "4c", 0, 0.8288, 0.25], ["N", "4a", 0, 0, 0], ["N", "4c", 0, 0.4049, 0.25], ["N", "8f", 0, 0.2612, 0.6305]], "relaxed_in": "r²SCAN", "starting_structure": "a calculated one from the Alexandria database"}, "values": {"electron_mass_mₑ": 0.59, "electron_masses_by_direction_mₑ": {"along a": 0.46, "along b": 0.56, "along c": 0.9}, "electron_density_of_states_mass_mₑ": 0.61, "effective_density_of_conduction_states_at_300_K_per_cm3": 1.2e+19, "conduction_bottom_at": "zone-boundary point k = (0, 1, 0)", "distance_to_the_next_conduction_band_eV": 0.28, "hole_mass_mₑ": 2.2, "hole_masses_by_direction_mₑ": {"along a": 1.1, "along c": 2.5, "along b": 30}, "hole_density_of_states_mass_mₑ": 3.9, "effective_density_of_valence_states_at_300_K_per_cm3": 1.9e+20, "valence_top_at": "zone-boundary point k = (0.5, 0.5, 0)", "distance_to_the_next_valence_band_eV": 0.0}, "ground_state": {"method": "r²SCAN", "program": "dft", "energy_above_hull_meV_per_atom": 99, "magnetic_order": "none"}, "run_times": {"this_property": ["r²SCAN single point with band energies, 5 runs (16 atoms, 40 k-points): from 9 s (bands at 50 k-points) to 24 s (bands at 320 k-points) on 16 vCPUs (AMD EPYC), summing to 87 s.", "r²SCAN single point with band energies (16 atoms, 40 k-points, bands at 12 k-points): 14 s on 4 vCPUs (AMD EPYC).", "BoltzTraP2, band interpolation and Boltzmann transport (16 atoms, 6 bands, 489 irreducible k-points): 12 s on 4 vCPUs (AMD EPYC).", "Together these used 25 vCPU-minutes."]}}